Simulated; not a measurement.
{"formula": "PaPdPN", "space_group": "P4/nmm", "property": "relaxed structure and formation energy", "method": {"name": "r²SCAN", "program": "dft", "known_error": "On compounds of Pa to Cm in our tests, with or without rVV10, it missed over 50 measured formation enthalpies by 0.07 to 0.08 eV per atom and 147 volumes by 2.2% on average. Its competing phases and elements may have used any of our builds. Put on one zero, their energies agreed within 0.13 meV per atom in nine of ten, but about one magnetic run in fifty ended in another state."}, "notes": ["A learned potential took the relaxation's first steps, and DFT finished it. No distortion of lower symmetry was looked for, except any that an order of spins or orbitals brings, so the crystal may be unstable against one.", "The values with spin–orbit coupling rest on a further run, with no atom moved and the spins started along c. All the others leave it out. With Pa to Cm we haven't tested the coupling's effect on the formation energy against measurement, and it can differ much between functionals and between programs.", "The hull is built from a list of measured and predicted phases of these elements, in the same method. Most of those were relaxed by a learned potential and then loosely by DFT, which in a few left the potential's cell as it was.", "In our tests the cohesive energies of 22 transition metals missed by 0.4 eV per atom on average, and a compound carries its elements' errors in proportion.", "In our tests the cohesive energies of Th to Cm missed by up to 1 eV per atom.", "The states at the Fermi level are averaged over about 0.1 eV.", "Our list of phases has no other structure of this formula, so none was compared.", "Few compounds of Pa have been made, so a missing competing phase is likelier than usual.", "Protactinium has no stable isotope, so this crystal is radioactive.", "DFT can miss strong correlation in the 5f bands of protactinium, so the real states at the Fermi level may be quite different."], "caution": "Some of these results are doubtful; see the notes after them.", "values": {"formation_energy_eV_per_atom": -1.371, "energy_above_hull_meV_per_atom": 3, "cohesive_energy_eV_per_atom": 6.03, "band_gap_eV": 0.0, "states_at_fermi_level_per_eV_per_atom": 0.96, "unenhanced_sommerfeld_coefficient_mJ_per_K2_per_mol_of_atoms": 2.26, "density_g_per_cm3": 10.16, "volume_Å3_per_atom": 15.63, "magnetic_order": "antiferromagnetic", "kind_of_order_is_decided_in_this_method": false, "net_moment_μB_per_formula_unit": 0.0, "formation_energy_with_spin_orbit_eV_per_atom": -1.386, "band_gap_with_spin_orbit_eV": 0.0, "states_at_fermi_level_with_spin_orbit_per_eV_per_atom": 1.01, "dimensions_of_bonding": 3, "is_polar": false, "nearest_neighbours_Å": {"Pa–N": 2.29, "Pd–P": 2.44}, "neighbours": {"Pa": "4 N at 2.29 Å, 4 P at 3.12 Å, 4 Pd at 3.48 Å and 4 Pa at 3.65 Å [1 more P at 3.80 Å]", "Pd": "4 P at 2.44 Å, 4 Pd at 2.78 Å and 4 Pa at 3.48 Å [PdP₄ tetrahedron]", "P": "4 Pd at 2.44 Å and 4 Pa at 3.12 Å", "N": "4 Pa at 2.29 Å"}, "lowest_mixture_of_other_formulas": [{"formula": "Pa2PN2", "space_group": "P-3m1", "share_of_atoms": 0.625, "formation_energy_eV_per_atom": -1.894, "structure_is_by_analogy": true}, {"formula": "Pd3P", "space_group": "Pnma", "share_of_atoms": 0.3, "formation_energy_eV_per_atom": -0.509, "structure_is_from": "the Materials Project"}, {"formula": "PdP2", "space_group": "C2/c", "share_of_atoms": 0.075, "formation_energy_eV_per_atom": -0.497, "structure_is_from": "the Materials Project"}], "energy_above_that_mixture_meV_per_atom": 3}, "structure": {"origin_choice": 2, "cell": {"a": 3.925, "c": 8.118}, "sites": [["Pa", "2c", 0.25, 0.25, 0.3539], ["Pd", "2a", 0.75, 0.25, 0], ["P", "2c", 0.25, 0.25, 0.8222], ["N", "2b", 0.75, 0.25, 0.5]], "relaxed_in": "r²SCAN", "before_relaxation": {"source": "a calculated one from the Alexandria database", "space_group": "P4/nmm", "origin_choice": 2, "cell": {"a": 3.944, "c": 8.093}, "sites": [["Pa", "2c", 0.25, 0.25, 0.3535], ["Pd", "2a", 0.75, 0.25, 0], ["P", "2c", 0.25, 0.25, 0.8198], ["N", "2b", 0.75, 0.25, 0.5]]}}, "notes_on_the_results": {"notes": ["Through its 4 P and 4 N, Pa shares faces with 4 Pa, edges with 4 Pa and 4 Pd, and corners with 4 Pa and 8 Pd. Through its 4 P, Pd shares edges with 4 Pa and 4 Pd, and corners with 8 Pa and 4 Pd (Pd–P–Pd 107°).", "The formation energy is relative to tetragonal Pa, fcc Pd (ferromagnetic in r²SCAN, unlike the real metal; the moments lower that metal by about 10 meV per Pd atom), black P (measured enthalpies usually start from red P or else from white P, which lies higher) and N₂ molecules.", "The magnetic order is undecided, since the lowest states are too close to rank with confidence. DFT often gives a metal weak moments that the real one lacks, so this one's may not be real."]}, "run_times": {"relaxation_and_ground_state": ["The learned potential PET-MAD, first guess at the structure, which DFT may not use (8 atoms): 11 s on 4 vCPUs (Intel Xeon).", "r²SCAN single point, 10 runs (8 atoms): from 8 s (72 k-points, spin-polarised) to 48 s (784 k-points, spin-polarised) on 4 vCPUs (Intel Xeon), summing to 4.5 min.", "r²SCAN single point, 7 runs (16 atoms, spin-polarised): from 12 s (196 k-points, light settings) to 91 s (192 k-points, light settings) on 16 vCPUs (Intel Xeon), summing to 4.1 min.", "r²SCAN relaxation (8 atoms, 294 k-points, spin-polarised, 7 steps): 25 s on 16 vCPUs (Intel Xeon).", "r²SCAN single point with band energies (16 atoms, 392 k-points, bands at 111 k-points, spin-polarised): 47 s on 16 vCPUs (Intel Xeon).", "r²SCAN single point with density of states (16 atoms, 98 k-points, 784-point k-mesh for the density of states, spin-polarised): 30 s on 16 vCPUs (Intel Xeon).", "r²SCAN+SOC single point with density of states (16 atoms, 98 k-points, 784-point k-mesh for the density of states): 77 s on 16 vCPUs (Intel Xeon).", "Together these used 2.2 vCPU-hours."]}}